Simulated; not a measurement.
{"formula": "C18H14ClN3", "space_group": "P-1", "property": "spin–orbit splittings at the band edges", "method": {"name": "r²SCAN with spin–orbit coupling", "program": "dft", "known_error": "In our tests on 11 semiconductors with no atom heavier than tellurium, r²SCAN's split-off energies were typically 5% under the measured ones (in Carrier and Wei, arXiv:cond-mat/0403409), while its gaps are usually too narrow, and its spin splittings have had only one test against measurement (Sakano et al., arXiv:1205.3005)."}, "notes": ["The bands, and so the gap, were made self-consistent with spin–orbit coupling, with no atom moved.", "The crystal has an inversion, which with time reversal keeps every level twofold, so no band's spins are split.", "Coordinates of k are in the reciprocal axes of the conventional cell.", "The remaining notes are on the crystal's structure and ground state.", "In a crystal of molecules, the gap in r²SCAN+rVV10 was typically 35 to 45% narrower than by G₀W₀ in our tests."], "structure": {"cell": {"a": 9.293, "b": 9, "c": 9.41, "alpha": 90.49, "beta": 108.14, "gamma": 100.33}, "sites": [["C", "2i", 0.0065, 0.3109, 0.0829], ["C", "2i", 0.108, 0.8159, 0.8937], ["C", "2i", 0.1175, 0.9123, 0.23], ["C", "2i", 0.1419, 0.8584, 0.7658], ["C", "2i", 0.1501, 0.8896, 0.3817], ["C", "2i", 0.2273, 0.8939, 0.1633], ["C", "2i", 0.2337, 0.4142, 0.7907], ["C", "2i", 0.2573, 0.991, 0.803], ["C", "2i", 0.2893, 0.8488, 0.4593], ["C", "2i", 0.2945, 0.0276, 0.9549], ["C", "2i", 0.2953, 0.5219, 0.9109], ["C", "2i", 0.2926, 0.4252, 0.6702], ["C", "2i", 0.3899, 0.8303, 0.3808], ["C", "2i", 0.3981, 0.156, 0.0455], ["C", "2i", 0.4073, 0.2206, 0.1832], ["C", "2i", 0.4138, 0.6386, 0.9065], ["C", "2i", 0.4113, 0.5392, 0.6642], ["C", "2i", 0.4739, 0.6488, 0.7845], ["H", "2i", 0.0114, 0.9461, 0.1657], ["H", "2i", 0.0427, 0.6304, 1.0166], ["H", "2i", 0.0474, 0.3921, 0.1802], ["H", "2i", 0.0672, 0.9047, 0.4374], ["H", "2i", 0.1069, 0.272, 0.0689], ["H", "2i", 0.0872, 0.7976, 0.6576], ["H", "2i", 0.1425, 0.3205, 0.7903], ["H", "2i", 0.2537, 0.513, 1.0065], ["H", "2i", 0.3058, 0.0567, 0.7278], ["H", "2i", 0.3205, 0.8305, 0.5777], ["H", "2i", 0.3355, 0.1811, 0.251], ["H", "2i", 0.4523, 0.5448, 0.5684], ["H", "2i", 0.4994, 0.7968, 0.4364], ["H", "2i", 0.4652, 0.7894, 0.0985], ["N", "2i", 0.2016, 0.9196, 0.0094], ["N", "2i", 0.3602, 0.8517, 0.235], ["N", "2i", 0.494, 0.7579, 0.0076], ["Cl", "2i", 0.2127, 0.2879, 0.5194]], "relaxed_in": "r²SCAN+rVV10", "starting_structure": "a measured one from the Crystallography Open Database"}, "values": {"r²SCAN_gap_without_the_coupling_eV": 2.16, "r²SCAN_gap_with_the_coupling_eV": 2.16, "valence_top_at": "zone-boundary point k = (0, 0.5, 0)", "conduction_bottom_at": "zone-boundary point k = (0, 0.5, −0.5)", "valence_spin_splitting_meV": 0, "valence_spin_splitting_coefficient_α_eV_Å": 0, "conduction_spin_splitting_meV": 0, "conduction_spin_splitting_coefficient_α_eV_Å": 0}, "ground_state": {"method": "r²SCAN+rVV10", "program": "dft", "energy_above_hull_meV_per_atom": 230, "magnetic_order": "none"}, "notes_on_the_results": {"notes": ["Without the coupling, neither edge is a threefold level that lies clear of the other bands, so no split-off energy is given."]}, "run_times": {"this_property": ["r²SCAN single point, 2 runs (72 atoms): 7 s (18 k-points) and 14 s (60 k-points) on 16 vCPUs.", "r²SCAN single point with band energies, 3 runs (72 atoms, 18 k-points): from 27 s (bands at 45 k-points) to 38 s (bands at 78 k-points) on 16 vCPUs (Intel Xeon), summing to 1.7 min.", "r²SCAN+SOC single point with band energies (72 atoms, 18 k-points, with a search for the band edges over many further k-points): 67 s on 16 vCPUs (AMD EPYC).", "Together these used 51 vCPU-minutes."]}}